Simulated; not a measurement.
{"formula": "TlCeSe2", "space_group": "R-3m", "property": "band gap and magnetic moments under pressure", "method": {"name": "r²SCAN+rVV10, from cells of slightly less and more volume with the shape and atoms relaxed, at 0 K", "program": "dft", "known_error": "In our tests of r²SCAN on nine mostly stiff crystals without moments, the gap's dE/d ln V was on average 1.0 eV from the measured one and its dE/dP 7 meV per GPa, though a soft crystal's error per GPa can be many times that, and those tests say nothing of a magnet's slopes."}, "notes": ["The slopes leave out spin–orbit coupling, which can change them.", "The remaining notes are on the crystal's structure and ground state.", "r²SCAN leaves the 4f electron of trivalent Ce at the Fermi level, which can make an insulator a metal. A partly filled 4f shell has several states in r²SCAN, and a calculation can end in one that is up to 0.1 eV per atom above the lowest.", "r²SCAN+rVV10 can choose the wrong magnetic order, or give one to a crystal that really has none."], "caution": "Some of these results are doubtful; see the notes after them.", "values": {"gap_slope_with_pressure_meV_per_GPa": -15.2, "gap_slope_with_log_volume_eV": 0.63, "least_direct_gap_slope_with_log_volume_eV": 0.64, "log_moment_slope_with_log_volume": 0.07, "hydrostatic_bulk_modulus_GPa": 41.5}, "structure": {"cell": {"a": 4.336, "c": 22.85}, "sites": [["Tl", "3a", 0, 0, 0], ["Ce", "3b", 0, 0, 0.5], ["Se", "6c", 0, 0, 0.2376]], "relaxed_in": "r²SCAN+rVV10", "starting_structure": "a calculated one from the Open Quantum Materials Database"}, "ground_state": {"method": "r²SCAN+rVV10", "program": "dft", "energy_above_hull_meV_per_atom": 0, "band_gap_eV": 0.94, "band_gap_with_spin_orbit_eV": 0.86, "magnetic_order": "antiferromagnetic", "kind_of_order_is_decided_in_this_method": false}, "notes_on_the_results": {"notes": ["With 2% less and more volume (steps of 0.02 in ln V), and the shape and atoms relaxed, in the same magnetic order, the pressure changes by +0.87 and −0.79 GPa, which is a bulk modulus of 41.5 GPa. Each 1% of volume changes a by 0.32% and c by 0.36%.", "The r²SCAN+rVV10 gap changes by −13 meV when squeezed and by +12 meV when stretched, so dE/d ln V is 0.63 eV and dE/dP is −15.2 meV per GPa.", "The gap stays direct, so the least direct gap has nearly the same slope.", "The integral of the spin density's size, which is 0.28 μB per atom, changes by −0.14% when squeezed and by +0.13% when stretched, so d ln m/d ln V is 0.07.", "A slope of under 1 eV in the volume is within the method's error, so even its sign is unsure.", "The remaining notes are on the crystal's structure and ground state.", "The magnetic order is undecided, since the lowest states are too close to rank with confidence.", "Beside the open 4f shell of trivalent Ce, the gap in r²SCAN+rVV10 usually opens at the 4f levels, and one of this size was typically a third of HSE06's in our tests."]}, "run_times": {"this_property": ["r²SCAN+rVV10 relaxation in a fixed cell, 7 runs (8 atoms, 160 k-points, spin-polarised): from 66 s (1 step) to 2.6 min (3 steps) on 16 vCPUs (Intel Xeon), summing to 12 min.", "r²SCAN+rVV10 single point with band energies, 3 runs (8 atoms, 160 k-points, bands at 47 k-points, spin-polarised): 43 to 66 s each on 16 vCPUs (Intel Xeon), summing to 2.8 min.", "Together these used 4.0 vCPU-hours."]}}